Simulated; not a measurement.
{"formula": "LaPd2Au", "space_group": "P4/mmm", "property": "optical response and colour of a metal", "method": {"name": "r²SCAN", "program": "dft", "known_error": "In our tests on 21 metals, its reflectance near 633 nm missed the measured one by 4 percentage points in the median, but by 19 to 28 in copper, TiN and AuAl₂, and in an earlier test by 38 in VN."}, "notes": ["The spectrum is that of independent particles, without local fields or spin–orbit coupling. The free electrons' damping isn't calculated, but taken as 0.1 eV. The transitions between bands are smeared by 0.1 eV, and their lifetimes, which would smooth peaks and dips, are left out.", "A reflectance is a flat surface's at normal incidence, and the colour is that of its mirror reflection in daylight. They and ε are means over polarisations. The film is free-standing and has that mean ε, and the sunlight is AM1.5G. The sphere is far smaller than the wavelength, and a value for a range is a mean over photon energy. The dip is the lowest clear local minimum from 390 to 750 nm, and its place is only rough.", "r²SCAN puts the filled d bands of Au too high, so any transitions from them begin too low, in a true metal by some tenths of an eV. r²SCAN misplaces the f levels of La, so the transitions from or to them are unreliable.", "The lowest plasmon is taken as the first energy at which ε₁ rises through zero with an ε₂ under 2, or under 5 if that zero is sharp. The strongest peak of energy loss can lie far higher. Over 8 eV ε₁ often grazes zero, so the plasmon can be many eV wide, and another zero could have counted. Its energy hasn't been tested against measurement."], "structure": {"cell": {"a": 4.349, "c": 4.133}, "sites": [["La", "1a", 0, 0, 0], ["Pd", "2e", 0, 0.5, 0.5], ["Au", "1c", 0.5, 0.5, 0]], "relaxed_in": "r²SCAN", "starting_structure": "a calculated one from the Alexandria database"}, "values": {"unscreened_plasma_energy_of_free_electrons_eV": 3.87, "polarisation_of_plasmon_and_onset": "none, as they are those of the mean ε", "lowest_plasmon_eV": 9.24, "interband_onset_eV": null, "reflectance_percent": {"450 nm": 46, "550 nm": 43, "633 nm": 51, "650 nm": 51}, "permittivity_at_633_nm": {"ε1": 0.89, "ε2": 17}, "dip_in_reflectance": {"wavelength_nm": 520, "reflectance_percent": 41}, "interband_ε2": {"0.5 eV": 17, "0.75 eV": 25, "1 eV": 33, "1.25 eV": 33, "1.5 eV": 25, "2 eV": 17, "3 eV": 15, "5 eV": 8.8}, "colour_CIELAB": {"L*": 73, "a*": 8, "b*": -1, "C*": 8}, "sunlight_absorbed_by_an_opaque_piece_percent": 47, "daylight_through_a_10_nm_film_percent": 32, "width_of_hyperbolic_range_eV": 0.0, "absorption_of_a_small_sphere_in_water_um2_per_um3": {"400 to 700 nm": 15, "700 to 1350 nm": 5.0}, "mean_interband_ε2_from_800_to_2500_nm": 28}, "ground_state": {"method": "r²SCAN", "program": "dft", "energy_above_hull_meV_per_atom": 76, "magnetic_order": "none"}, "notes_on_the_results": {"notes": ["The mean ε₁ first rises through zero at 0.60 eV, but with an ε₂ of 28 that is too damped to count as a plasmon. The lowest zero that is sharp, or has little loss, is the plasmon at 9.24 eV.", "Up to 8 eV, the mean ε₂ of the transitions between bands has local peaks of 34 at 1.1 eV, 17 at 2.9 eV and 8.2 at 6.0 eV. It is already over 1 at 0.3 eV, the lowest energy that is looked at, so no onset is given. A clear window, in which it stays under 1 just above the plasmon, is looked for only where the plasmon lies under 5 eV.", "At 633 nm, by axis, ε is 2.2 + 20i across c and −1.6 + 12i along c. Depending on the polarisation, it reflects 52% across c and 48% along c, a contrast of 4 points.", "The absorption of a small sphere of it in water has no strong, clear peak between 0.5 and 5 eV, but rises to 61 μm² per μm³ by 5 eV. The sphere's plasmon needs ε₁ near −3.5 and a small ε₂.", "From 1.16 eV to 2.04 eV, ε₁ is negative for one polarisation and positive for another, and that is the widest of several such stretches. But to count as hyperbolic it has to be larger in size than ε₂ in both, and no such range is 0.05 eV wide. Within that stretch it comes nearest at 1.33 eV, where ε is 5.4 + 30i across c and −6.4 + 34i along c.", "The remaining notes are on the crystal's structure and ground state.", "Another structure of this formula, one from Alexandria in space group Pmma, lies 54 meV per atom below the crystal."]}, "run_times": {"this_property": ["r²SCAN single point with independent-particle optics (4 atoms, 700 k-points, 175-point k-mesh for the optics, 80 bands, k·p interpolation between the k-points): 24 s on 4 vCPUs (AMD EPYC)."]}}